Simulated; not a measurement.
{"formula": "AmO2", "space_group": "Fm-3m", "property": "optical response and colour of a metal", "method": {"name": "r²SCAN", "program": "dft", "known_error": "In our tests on 21 metals, its reflectance near 633 nm missed the measured one by 4 percentage points in the median, but by 19 to 28 in copper, TiN and AuAl₂, and in an earlier test by 38 in VN."}, "notes": ["The spectrum is that of independent particles, without local fields or spin–orbit coupling. The free electrons' damping isn't calculated, but taken as 0.1 eV. The transitions between bands are smeared by 0.1 eV, and their lifetimes, which would smooth peaks and dips, are left out.", "A reflectance is a flat surface's at normal incidence, and the colour is that of its mirror reflection in daylight. They and ε are means over polarisations. The film is free-standing and has that mean ε, and the sunlight is AM1.5G. The sphere is far smaller than the wavelength, and a value for a range is a mean over photon energy. The dip is the lowest clear local minimum from 390 to 750 nm, and its place is only rough.", "These are the figures of the magnetic order that is given, and can change much with that order. The plasma energy and colour can be far off if the moments are false. Correlation, which makes the electrons of a narrow f band heavier, is left out, so the real plasma energies are probably lower. r²SCAN misplaces the f levels of Am, so the transitions from or to them are unreliable.", "The lowest plasmon is taken as the first energy at which ε₁ rises through zero with an ε₂ under 2, or under 5 if that zero is sharp. The strongest peak of energy loss can lie far higher.", "The remaining notes are on the crystal's structure and ground state.", "Nearly all the compounds of Am from which the hull is built are copies of like elements' compounds, so a missing competing phase is likelier than usual.", "A partly filled 5f shell has several states in r²SCAN, and a calculation can end in one that is up to 0.1 eV per atom above the lowest, with another gap and another ranking of the magnetic orders. In our tests against measurement, r²SCAN bound trivalent americium too weakly, by about 0.8 eV for each Am atom, and tetravalent by 0.4. So it can make americium divalent where it really isn't.", "r²SCAN can give a metal moments that are too large, or that the real one lacks, and can choose the wrong order."], "caution": "The crystal's structure or ground state is in some doubt; see the notes after the results.", "structure": {"cell": {"a": 5.382}, "sites": [["Am", "4a", 0, 0, 0], ["O", "8c", 0.25, 0.25, 0.25]], "relaxed_in": "r²SCAN", "starting_structure": "a measured one from the Crystallography Open Database"}, "values": {"unscreened_plasma_energy_of_free_electrons_eV": 3.1, "lowest_plasmon_eV": 5.96, "interband_onset_eV": null, "reflectance_percent": {"450 nm": 11, "550 nm": 6, "633 nm": 12, "650 nm": 16}, "permittivity_at_633_nm": {"ε1": 0.66, "ε2": 1.7}, "dip_in_reflectance": {"wavelength_nm": 560, "reflectance_percent": 6}, "interband_ε2": {"0.5 eV": 20, "0.75 eV": 6.3, "1 eV": 1.2, "1.25 eV": 3.7, "1.5 eV": 4.8, "2 eV": 1.4, "3 eV": 0.8, "5 eV": 4.1}, "colour_CIELAB": {"L*": 32, "a*": 13, "b*": -12, "C*": 18}, "sunlight_absorbed_by_an_opaque_piece_percent": 68, "daylight_through_a_10_nm_film_percent": 88, "absorption_of_a_small_sphere_in_water_um2_per_um3": {"400 to 700 nm": 9.2, "700 to 1350 nm": 25}, "mean_interband_ε2_from_800_to_2500_nm": 6.2}, "ground_state": {"method": "r²SCAN", "program": "dft", "energy_above_hull_meV_per_atom": 0, "magnetic_order": "ferromagnetic"}, "notes_on_the_results": {"notes": ["The mean ε₁ first rises through zero at 1.20 eV, but with an ε₂ of 3.1 that is too damped to count as a plasmon. With such a loss a zero counts only if its width is under a fifth of its energy, and this one's width is 0.32 eV. The lowest zero that is sharp, or has little loss, is the plasmon at 5.96 eV.", "Up to 8 eV, the mean ε₂ of the transitions between bands has local peaks of 5.2 at 1.4 eV, 2.3 at 3.6 eV and 10 at 5.5 eV. It is already over 1 at 0.3 eV, the lowest energy that is looked at, so no onset is given. But it falls under 1 higher up. Counting only energies below 5 eV, it stays there longest from 2.28 eV, and that stretch ends at 3.15 eV. A clear window, in which it stays under 1 just above the plasmon, is looked for only where the plasmon lies under 5 eV.", "Between 0.5 and 5 eV, a small sphere of it in water absorbs with its most prominent peak at 1.08 eV, where its cross-section for each volume is 65 μm² per μm³ and ε is −3.6 + 1.8i. The sphere's plasmon needs ε₁ near −3.5 and a small ε₂.", "The remaining notes are on the crystal's structure and ground state.", "The ground state's moments on americium are the spins alone, without the orbital moments that spin–orbit coupling brings. The real moments on americium, and their order, may be quite different, or they may vanish.", "r²SCAN puts the filled 5f levels of americium too high and the empty ones too low, which can close a gap, and then makes its magnetic order unreliable. Such salts are usually insulators, so the real crystal may well have a gap.", "Spin–orbit coupling takes the ground state's density of states at the Fermi level from 0.70 to 0.87 per eV per atom. So large a change may come from a sharp peak, and is then unreliable."]}, "run_times": {"this_property": ["r²SCAN single point with independent-particle optics (3 atoms, 5,488 k-points, 26 empty bands, spin-polarised): 91 s on 4 vCPUs (AMD EPYC)."]}}